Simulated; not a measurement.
{"formula": "C24H38Si2", "space_group": "P-1", "property": "relaxed structure and formation energy", "method": {"name": "r²SCAN+rVV10", "program": "dft", "known_error": "On molecular and organic crystals with hydrogen in our tests, none with a Hubbard U, it put 14 formation energies 0.1 eV per atom below their measured enthalpies, and made volumes 5% too small, on average. Its competing phases and elements may have used any of our builds. Put on one zero, their energies agreed within 0.13 meV per atom in nine of ten, but about one magnetic run in fifty ended in another state."}, "notes": ["The hull is built from a list of measured and predicted phases of these elements, in the same method. Most of those were relaxed by a learned potential and then loosely by DFT, which in a few left the potential's cell as it was.", "The formation energy leaves out zero-point energy, which matters with so much hydrogen.", "The cohesive energy is relative to free atoms, and not to free molecules.", "An organic compound can lie far above the hull and still keep, since its bonds change only over high barriers.", "The groups are judged by their atoms' distances, and leave out bonds to metals.", "A label such as C1 counts that element's sites, in the structure's order.", "The formation energy is relative to diamond Si, graphite and H₂ molecules.", "Our list of phases has no other structure of this formula, so none was compared.", "In a crystal of molecules, the gap in r²SCAN+rVV10 was typically 35 to 45% narrower than by G₀W₀ in our tests."], "structure": {"cell": {"a": 6.969, "b": 8.822, "c": 9.309, "alpha": 79.79, "beta": 73.4, "gamma": 78}, "sites": [["Si", "2i", 0.2136, 0.3649, 0.2442], ["C", "2i", 0.0245, 0.5452, 0.2876], ["C", "2i", 0.1529, 0.1999, 0.3961], ["C", "2i", 0.1761, 0.0245, 0.8152], ["C", "2i", 0.1915, 0.3127, 0.0636], ["C", "2i", 0.3216, 0.8807, 0.8585], ["C", "2i", 0.3614, 0.7522, 0.2801], ["C", "2i", 0.3674, 0.7937, 0.6023], ["C", "2i", 0.394, 0.7686, 0.744], ["C", "2i", 0.4268, 0.6215, 0.3921], ["C", "2i", 0.4385, 0.6515, 0.5323], ["C", "2i", 0.4885, 0.3922, 0.2296], ["C", "2i", 0.4865, 0.4668, 0.3631], ["H", "2i", -0.0101, 0.1984, 0.4268], ["H", "2i", 0.0341, 0.5886, 0.3875], ["H", "2i", 0.0422, 0.6393, 0.1937], ["H", "2i", 0.0462, 0.9911, 0.7923], ["H", "2i", 0.037, 0.2887, 0.085], ["H", "2i", 0.1284, 0.4822, 0.6902], ["H", "2i", 0.1194, 0.0985, 0.9056], ["H", "2i", 0.1973, 0.2106, 0.4967], ["H", "2i", 0.2052, 0.81, 0.3226], ["H", "2i", 0.2111, 0.4071, 0.9699], ["H", "2i", 0.2319, 0.0881, 0.3572], ["H", "2i", 0.2505, 0.0949, 0.7138], ["H", "2i", 0.2477, 0.8193, 0.9673], ["H", "2i", 0.2967, 0.2085, 0.0261], ["H", "2i", 0.2974, 0.9029, 0.5506], ["H", "2i", 0.3713, 0.7106, 0.1744], ["H", "2i", 0.4586, 0.8413, 0.2542], ["H", "2i", 0.4512, 0.9173, 0.8803], ["H", "2i", 0.4539, 0.5433, 0.8812]], "relaxed_in": "r²SCAN+rVV10", "before_relaxation": {"source": "a measured one from the Crystallography Open Database", "space_group": "P-1", "cell": {"a": 7.103, "b": 8.969, "c": 9.585, "alpha": 80.15, "beta": 75.48, "gamma": 77.44}, "sites": [["Si", "2i", 0.218, 0.364, 0.2457], ["C", "2i", 0.0252, 0.5395, 0.2825], ["C", "2i", 0.1629, 0.2054, 0.3942], ["C", "2i", 0.1803, 0.0178, 0.8104], ["C", "2i", 0.2005, 0.3104, 0.0694], ["C", "2i", 0.3255, 0.8751, 0.8507], ["C", "2i", 0.3514, 0.7506, 0.2885], ["C", "2i", 0.3615, 0.7889, 0.6027], ["C", "2i", 0.3936, 0.7641, 0.7389], ["C", "2i", 0.4211, 0.6202, 0.3966], ["C", "2i", 0.4347, 0.6486, 0.533], ["C", "2i", 0.4832, 0.3945, 0.2361], ["C", "2i", 0.4844, 0.4677, 0.3667], ["H", "2i", 0.0213, 0.2025, 0.4164], ["H", "2i", 0.0338, 0.5754, 0.3713], ["H", "2i", 0.0467, 0.6206, 0.2007], ["H", "2i", 0.0642, 0.9871, 0.7938], ["H", "2i", 0.0668, 0.2926, 0.0772], ["H", "2i", 0.1061, 0.4854, 0.7052], ["H", "2i", 0.139, 0.0821, 0.8896], ["H", "2i", 0.1997, 0.2233, 0.4811], ["H", "2i", 0.2147, 0.798, 0.3286], ["H", "2i", 0.2292, 0.3942, 0.9917], ["H", "2i", 0.2389, 0.107, 0.3632], ["H", "2i", 0.244, 0.0763, 0.7217], ["H", "2i", 0.2626, 0.8209, 0.9439], ["H", "2i", 0.2966, 0.2164, 0.0471], ["H", "2i", 0.297, 0.881, 0.561], ["H", "2i", 0.3576, 0.7106, 0.1981], ["H", "2i", 0.4366, 0.8277, 0.2685], ["H", "2i", 0.4427, 0.9076, 0.8659], ["H", "2i", 0.468, 0.55, 0.857]]}}, "values": {"formation_energy_eV_per_atom": -0.132, "energy_above_hull_meV_per_atom": 80, "cohesive_energy_eV_per_atom": 4.56, "band_gap_eV": 2.99, "gap_is_direct": true, "least_direct_gap_eV": 2.99, "density_g_per_cm3": 1.19, "volume_Å3_per_atom": 8.32, "magnetic_order": "none", "covalent_groups_of_non_metals_per_formula_unit": {"C24H38Si2": 1}, "dimensions_of_bonding": 0, "is_polar": false, "nearest_neighbours_Å": {"C–H": 1.08, "C–C": 1.36, "Si–C": 1.87}, "neighbours": {"Si": "4 C (2 at 1.87, 1 at 1.88 and 1 at 1.94 Å) [SiC₄ tetrahedron]", "C1, C2 and C4": "3 H at 1.09 to 1.10 Å and 1 Si at 1.87 to 1.88 Å", "C3 and C6": "3 H at 1.09 Å and 1 C at 1.50 to 1.52 Å", "C5": "2 H at 1.10 Å (104° apart) and 2 C at 1.49 and 1.52 Å (C–C–C 114°)", "C7": "1 H at 1.08 Å and 2 C at 1.36 and 1.45 Å (C–C–C 110°)", "C8, C9 and C12": "3 C at 1.36 to 1.50 Å", "C10": "3 C (1 at 1.40, 1 at 1.42 and 1 at 1.45 Å)", "C11": "1 H at 1.10 Å, 2 C at 1.50 Å (C–C–C 103°) and 1 Si at 1.94 Å", "H1, H2, H3, H4, H5, H6, H7, H8, H9, H10, H11, H12, H13, H14, H15, H16, H17, H18 and H19": "1 C at 1.08 to 1.10 Å"}, "lowest_mixture_of_other_formulas": [{"formula": "CH4", "space_group": "I-43m", "share_of_atoms": 0.742, "formation_energy_eV_per_atom": -0.258, "structure_is_from": "the Materials Project"}, {"formula": "C", "share_of_atoms": 0.195}, {"formula": "SiC", "space_group": "P6_3mc", "share_of_atoms": 0.062, "formation_energy_eV_per_atom": -0.324, "structure_is_from": "the Materials Project"}], "energy_above_that_mixture_meV_per_atom": 80}, "measured": ["Measured at 193 K: a = 7.103 Å, b = 8.969 Å, c = 9.585 Å, α = 80.15°, β = 75.48° and γ = 77.44° (Dahrouch et al., Organometallics, 2001; COD 4077304). The relaxed volume is 7.0% smaller. In the measured cell, the relaxed fractional coordinates put every atom but H within 0.10 Å of its measured place, and every H within 0.27 Å. A measured place of H is often rough, above all where it was found with X-rays, which hardly see H and put it too near the atom that it is bonded to."], "notes_on_the_results": {"notes": ["DFT reaches this structure both by itself and after a learned potential has taken the relaxation's first steps. No distortion of lower symmetry was looked for, except any that an order of spins or orbitals brings, so the crystal may be unstable against one.", "Its volume ends 7% smaller than in the measured structure from which it began. The calculation leaves out thermal and zero-point expansion.", "The strongest bonds, judged by their lengths, form separate Si₂C₂₄H₃₈ groups, and the shortest contact between those is H–H at 2.17 Å. Between atoms other than H it is C–C at 3.61 Å.", "No moments survive from a start with parallel spins.", "The band gap is direct, at a point near k = (0.21, 0.38, 0.13). The valence bands are as high at the zone-boundary point k = (0.5, 0.5, 0), to within 0.01 eV. Here k is in the reciprocal axes of the conventional cell."]}, "run_times": {"relaxation_and_ground_state": ["The learned potential PET-MAD, first guess at the structure, which DFT may not use (64 atoms): 72 s on 4 vCPUs (AMD EPYC).", "r²SCAN+rVV10 single point, 2 runs (64 atoms, 18 k-points, spin-polarised): 13 to 16 s each on 16 vCPUs (AMD EPYC).", "r²SCAN+rVV10 relaxation, 5 runs (64 atoms): from 10 s (24 k-points, 2 steps) to 27 s (18 k-points, 12 steps) on 16 vCPUs (AMD EPYC), summing to 87 s.", "r²SCAN+rVV10 single point with band energies, 2 runs (64 atoms, 24 k-points): 19 s (bands at 78 k-points) and 26 s (bands at 57 k-points) on 16 vCPUs (AMD EPYC).", "Together these used 48 vCPU-minutes."]}}